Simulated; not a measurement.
{"material": "amorphous Si₄O₅N₂", "defect": "Ta in place of Si", "method": "These results are calculated by density functional theory, in the hybrid HSE06 unless a key names another functional. The film is modelled by 6 periodic cells, with no surface, which were chosen from 32 for a low energy, a wide gap and few dangling bonds. First learned NEP potentials quenched them from the melt at about 4 K/ps and a chosen density, with springs against gas molecules, and the learned PET-MAD-S 1.6 annealed those. r²SCAN then aged each by keeping whichever of over 100 local disturbances lowered it, and r²SCAN+rVV10 relaxed it to zero stress. Plain r²SCAN then relaxed its atoms once more. Each site is a random Si atom of a cell. The film only relaxes about the defect, and isn't melted or annealed with it, so an impurity that was there during growth may be bonded otherwise. Our plane-wave PAW DFT code relaxed each charge at fixed volume and spin, first in r²SCAN (500 eV) from distorted starts and from the neighbouring charges' structures, and then in HSE06 (450 eV) from the best of those, at the k-point (¼, ¼, ¼), with Γ too for the band edges. Spin–orbit coupling and zero-point motion are left out. Charged cells have Kumagai and Oba's correction, and vertical levels that of Gake et al., both in our own code, with the film's dielectric constants from perturbation theory in r²SCAN, at Γ in one to three of its cells.", "known_error": "In our tests, mostly on vacancies, H and main-group guests in oxides and nitrides, a site's thermodynamic level in HSE06 moved by 0.05 eV in VASP at the same structures (root mean square), by 0.2 in a cell four times as large, and by 0.2 with 60% more starts, which moved a mean of six sites by 0.1. Most hardly moved, and a few by 1 eV or more. Those starts moved HSE06's vertical levels by 0.4 eV, and formation energies in both HSE06 and r²SCAN by 0.2, apart from two sites in Si₃N₄. Where we compared them, HSE06's gaps of such cells lay from about 1.5 eV under measured ones (SiO₂ and AlN) to about 1 over (Nb₂O₅), so whether a level near an edge is in a real film's gap isn't settled.", "check_against_measurements": "We found no measured level of an identified defect in an amorphous nitride. In HSE06, eleven vertical levels in amorphous oxides were 0.9 eV from measured absorption, photoemission and detrapping energies (root mean square), which misses our bar of 0.6, though an absorption also has the attraction that these leave out. The error in a change was 1.2 eV, against 2.1 for predicting none. HSE06's thermodynamic levels in two silicate glasses failed against redox potentials in melts: under 80% of pairs were in order, and changes were worse than predicting none. A melt compensates each charge and these cells don't, and the errors follow the defect's charge, by about 1 eV for each unit.", "warnings": ["Some of these results are doubtful; see the notes after them."], "definitions": "A level is the Fermi level at which two relaxed charges are equal in energy, whatever barrier lies between them. A vertical level keeps the atoms of its first charge, and has no attraction between electron and hole. Each method's edges are its own highest filled and lowest empty levels of the same cell with nothing added. They can be tail states, and they and the film's own traps can lie on the miscoordinated atoms that a fast quench leaves. U is the level at which a charge gains an electron less that at which it loses one. It is given only at sites where every carrier is on or beside the defect, and the spin on the Ta changes in both steps with no bond between anions made or broken, so its mean needn't be the difference of the mean levels. A carrier counts as spread if under about half of it lies in a sphere of 15 atoms' volume. So small a cell can't hold a shallow, hydrogen-like state. A state with no unpaired electron is spin-restricted. Each method has its own state of each charge, which is the lowest that it found, except that one with a spread carrier has to be 0.7 eV lower to count, and one with a carrier trapped elsewhere 0.5 eV. Charges that weren't tried can be lower, as the film itself can trap further carriers. A bond is any contact within 0.45 Å of the covalent radii's sum that no third atom bridges at over 80°. Formation energies have the Fermi level at the method's own valence edge, and exchange atoms with bcc Ta and Si. They leave out what the glass itself gained, where undoing the defect shows a gain. If the Ta held all the change, its formal valence would be the charge plus 4. An atom's spin or share is that in its Voronoi cell.", "charges_tried": ["+1", "0", "−1"], "site": "3 of 6", "place_angstrom": [10.2, 9.68, 10.7], "bonds_of_the_Si_that_was_there_in_r2scan": "O at 1.61, O at 1.63, O at 1.64, N at 1.73 Å", "the_host_cells_atoms_by_number_of_bonds_in_r2scan": {"N": {"2": 1, "3": 19}, "O": {"2": 49, "3": 1}, "Si": {"4": 40}}, "structure_before_relaxing_made_from_the_r2scan_host": {"lattice_angstrom": [[11.6, 0.267, -0.137], [0.267, 11.379, 0.111], [-0.137, 0.111, 11.269]], "positions_angstrom": {"N1": [10.66, 8.31, 9.76], "N2": [6.32, 10.65, 8.86], "N3": [9.03, 11.58, 1.66], "N4": [0.38, 2.73, 5.43], "N5": [5.75, 4.04, 0.46], "N6": [9.39, 2.13, 3.01], "N7": [0.46, 5.58, 5.05], "N8": [8.71, 9.1, 3.46], "N9": [8.63, 5.84, 7.69], "N10": [0.14, 0.65, 1.58], "N11": [6.67, 2.21, 2.33], "N12": [10.75, 4.31, 6.97], "N13": [6.75, 9.85, 6.01], "N14": [4.08, 11.04, 10.7], "N15": [3.14, 1.03, 8.37], "N16": [11.04, 7.17, 7.24], "N17": [11.23, 8.55, 4.75], "N18": [7.51, 11.49, 4.0], "N19": [1.23, 5.93, 2.29], "N20": [3.11, 2.29, 5.88], "O21": [8.53, 3.52, 9.01], "O22": [10.58, 6.41, 0.52], "O23": [11.06, 1.41, 7.45], "O24": [10.73, 4.4, 2.2], "O25": [3.9, 9.74, 8.29], "O26": [10.17, 6.84, 2.97], "O27": [8.75, 8.47, 7.62], "O28": [2.94, 11.08, 1.73], "O29": [3.9, 3.63, 8.17], "O30": [2.16, 3.85, 3.79], "O31": [10.66, 10.77, 3.22], "O32": [3.96, 5.94, 7.03], "O33": [4.07, 2.56, 1.99], "O34": [8.33, 3.08, 0.31], "O35": [1.47, 10.13, 3.6], "O36": [3.3, 7.2, 0.8], "O37": [1.34, 1.04, 10.48], "O38": [1.55, 10.59, 7.69], "O39": [4.62, 1.1, 4.02], "O40": [4.81, 9.13, 1.45], "O41": [5.85, 6.69, 0.59], "O42": [3.05, 4.59, 0.67], "O43": [1.83, 1.27, 3.64], "O44": [1.87, 7.54, 6.35], "O45": [5.56, 0.97, 6.52], "O46": [10.76, 10.06, 7.71], "O47": [6.25, 8.66, 4.02], "O48": [3.63, 11.07, 6.06], "O49": [3.56, 2.44, 10.71], "O50": [9.65, 4.41, 4.5], "O51": [1.16, 6.38, 10.83], "O52": [8.02, 4.45, 2.36], "O53": [11.61, 11.2, 5.51], "O54": [8.81, 10.16, 10.03], "O55": [7.75, 1.23, 9.98], "O56": [11.31, 10.87, 10.62], "O57": [6.25, 4.62, 7.84], "O58": [5.22, 0.18, 1.65], "O59": [1.4, 2.96, 7.97], "O60": [4.95, 8.57, 10.26], "O61": [7.26, 5.57, 10.06], "O62": [10.77, 5.58, 9.39], "O63": [6.6, 7.23, 6.44], "O64": [3.04, 6.22, 4.48], "O65": [4.67, 5.67, 9.63], "O66": [4.3, 8.2, 5.75], "O67": [10.1, 9.19, 1.02], "O68": [8.22, 11.56, 7.68], "O69": [10.29, 2.01, 10.48], "O70": [8.93, 7.15, 5.3], "Si71": [2.94, 1.07, 10.08], "Si72": [4.12, 3.39, 0.61], "Si73": [5.16, 1.51, 2.57], "Si74": [10.22, 0.91, 2.2], "Si75": [3.32, 6.95, 5.93], "Si76": [3.11, 10.95, 7.59], "Si77": [11.1, 5.98, 1.97], "Si78": [7.33, 9.91, 4.32], "Si79": [1.48, 0.11, 2.59], "Si80": [4.7, 5.01, 8.13], "Si81": [7.89, 1.13, 2.8], "Si82": [7.65, 4.85, 8.64], "Si83": [8.73, 2.47, 10.25], "Si84": [4.25, 1.02, 5.56], "Si85": [11.66, 11.25, 7.12], "Si86": [5.82, 5.58, 10.8], "Si87": [10.34, 5.67, 7.84], "Si88": [4.74, 7.85, 0.46], "Si89": [5.88, 8.44, 5.6], "Si90": [10.32, 8.54, 8.07], "Si91": [9.41, 10.02, 2.23], "Si92": [8.19, 7.19, 6.76], "Si93": [9.71, 7.88, 4.1], "Si94": [9.41, 3.85, 3.0], "Si95": [1.88, 2.52, 4.67], "Si96": [2.24, 5.98, 0.85], "Si97": [0.07, 2.6, 7.14], "Si98": [2.92, 2.53, 7.57], "Si99": [11.06, 4.46, 5.28], "Si100": [11.49, 0.99, 10.96], "Si101": [11.18, 6.78, 10.39], "Si102": [7.14, 3.5, 1.34], "Si103": [1.76, 5.41, 3.88], "Si104": [6.72, 11.09, 7.17], "Si105": [0.36, 7.08, 5.94], "Si106": [4.88, 10.02, 9.55], "Si107": [7.88, 11.23, 9.26], "Si108": [11.73, 10.12, 4.33], "Si109": [4.36, 10.63, 1.11], "Ta110": [10.2, 9.68, 10.7]}}, "gap_in_hse06_ev": 5.06, "gap_in_r2scan_ev": 4.09, "levels": [{"charges": "+1/0", "above_valence_edge_in_hse06_ev": 2.74, "below_conduction_edge_in_hse06_ev": 2.32, "above_valence_edge_in_r2scan_ev": 2.13}, {"charges": "0/−1", "above_valence_edge_in_hse06_ev": 2.99, "below_conduction_edge_in_hse06_ev": 2.07, "above_valence_edge_in_r2scan_ev": 2.04}], "vertical_levels": [{"from_charge": "+1", "to_charge": "0", "above_valence_edge_in_hse06_ev": 3.96, "below_conduction_edge_in_hse06_ev": 1.1}, {"from_charge": "0", "to_charge": "+1", "above_valence_edge_in_hse06_ev": 1.6, "below_conduction_edge_in_hse06_ev": 3.46}, {"from_charge": "0", "to_charge": "−1", "above_valence_edge_in_hse06_ev": 5.7, "below_conduction_edge_in_hse06_ev": -0.64, "notes_on_hse06": ["Here it lies within the conduction band."]}, {"from_charge": "−1", "to_charge": "0", "above_valence_edge_in_hse06_ev": 0.67, "below_conduction_edge_in_hse06_ev": 4.39}], "u_by_charge_in_hse06_ev": {"0": 0.25}, "gained_by_the_glass_itself_in_hse06_ev": 0.05, "states_in_hse06": [{"charge": "+1", "unpaired_electrons": 0, "lowest_of_the_charges_tried_at_fermi_levels": "below 2.74 eV", "formation_energy_in_r2scan_ev": -0.32, "correction_included_in_hse06_ev": 0.46, "bonds_of_the_added_Ta": "O at 1.82, O at 1.84, O at 1.86, N at 1.96, N at 2.75 Å", "unpaired_electrons_tried_in_either_method": [0], "starts": {"HSE06": 1, "r²SCAN": 7}, "largest_force_ev_per_angstrom": 0.045, "relaxed_positions_of_atoms_that_moved_over_0.15_angstrom": {"N1": [10.56, 8.19, 9.79], "N2": [6.14, 10.74, 8.74], "N3": [9.23, 11.53, 1.37], "N6": [9.29, 2.03, 2.91], "N8": [8.76, 8.96, 3.76], "N11": [6.63, 2.14, 2.14], "N13": [6.65, 9.98, 5.85], "N18": [7.66, 10.99, 3.19], "O25": [3.71, 9.75, 8.3], "O27": [8.88, 8.53, 7.5], "O28": [2.8, 10.85, 1.8], "O35": [1.32, 10.26, 3.82], "O38": [1.55, 10.72, 7.25], "O39": [4.83, 1.21, 4.03], "O43": [2.01, 1.27, 3.65], "O45": [5.66, 1.15, 6.47], "O46": [10.92, 10.06, 7.97], "O47": [6.2, 8.49, 4.03], "O48": [3.84, 11.12, 6.06], "O53": [11.11, 11.13, 5.59], "O54": [8.49, 10.14, 9.97], "O56": [11.36, 10.94, 10.79], "O58": [5.0, 0.23, 1.65], "O63": [6.69, 7.34, 6.51], "O67": [9.64, 9.01, 1.33], "O70": [9.06, 6.9, 5.38], "Si78": [7.29, 9.72, 4.23], "Si81": [7.88, 1.06, 2.36], "Si91": [9.06, 10.1, 2.5], "Si93": [9.78, 7.73, 4.2], "Si100": [11.54, 1.11, 11.06], "Si107": [7.7, 11.32, 9.19], "Si108": [11.54, 10.12, 4.42], "Ta110": [9.99, 9.69, 10.92]}}, {"charge": "0", "unpaired_electrons": 1, "carriers": "on or beside the defect", "lowest_of_the_charges_tried_at_fermi_levels": "above 2.74 eV and below 2.99 eV", "formation_energy_in_r2scan_ev": 1.8, "bonds_of_the_added_Ta": "O at 1.91, O at 1.92, O at 1.92, N at 2.06, N at 2.62 Å", "atoms_with_most_spin": [{"atom": "Ta110", "spin": 0.73}], "unpaired_electrons_tried_in_either_method": [1], "starts": {"HSE06": 1, "r²SCAN": 9}, "largest_force_ev_per_angstrom": 0.008, "relaxed_positions_of_atoms_that_moved_over_0.15_angstrom": {"N2": [6.09, 10.74, 8.73], "N3": [9.24, 11.53, 1.35], "N6": [9.29, 2.01, 2.9], "N8": [8.78, 9.01, 3.86], "N10": [0.2, 0.76, 1.7], "N11": [6.63, 2.12, 2.11], "N13": [6.61, 10.0, 5.85], "N18": [7.64, 10.99, 3.16], "O25": [3.64, 9.77, 8.31], "O27": [8.88, 8.54, 7.44], "O28": [2.78, 10.84, 1.81], "O32": [4.05, 5.86, 6.94], "O35": [1.31, 10.28, 3.85], "O37": [1.37, 1.22, 10.55], "O38": [1.53, 10.79, 7.19], "O39": [4.85, 1.26, 4.05], "O43": [2.03, 1.28, 3.66], "O45": [5.67, 1.17, 6.48], "O46": [10.91, 10.08, 7.93], "O47": [6.21, 8.51, 4.03], "O48": [3.85, 11.15, 6.07], "O50": [9.65, 4.25, 4.47], "O53": [11.07, 11.15, 5.57], "O54": [8.35, 9.93, 9.95], "O56": [11.49, 10.92, 10.84], "O58": [4.96, 0.22, 1.69], "O63": [6.69, 7.34, 6.48], "O67": [9.42, 8.96, 1.36], "O70": [9.06, 6.87, 5.37], "Si78": [7.29, 9.75, 4.25], "Si81": [7.89, 1.04, 2.32], "Si84": [4.34, 1.15, 5.55], "Si91": [9.03, 10.06, 2.49], "Si93": [9.78, 7.74, 4.21], "Si100": [11.56, 1.08, 11.06], "Si106": [4.71, 10.05, 9.5], "Si107": [7.7, 11.19, 9.21], "Si108": [11.52, 10.13, 4.41], "Ta110": [9.95, 9.78, 10.97]}}, {"charge": "−1", "unpaired_electrons": 0, "carriers": "on or beside the defect", "lowest_of_the_charges_tried_at_fermi_levels": "above 2.99 eV", "formation_energy_in_r2scan_ev": 3.84, "correction_included_in_hse06_ev": 0.09, "bonds_of_the_added_Ta": "O at 1.88, O at 1.88, O at 1.92, N at 1.99 Å", "unpaired_electrons_tried_in_either_method": [0, 2], "starts": {"HSE06": 1, "r²SCAN": 19}, "largest_force_ev_per_angstrom": 0.019, "relaxed_positions_of_atoms_that_moved_over_0.15_angstrom": {"N1": [10.72, 8.11, 9.73], "N3": [9.23, 11.5, 1.79], "N8": [8.77, 9.27, 3.5], "N11": [6.75, 2.16, 2.2], "N18": [7.18, 11.56, 3.7], "O23": [11.05, 1.3, 7.34], "O31": [10.82, 11.27, 3.87], "O33": [4.27, 2.39, 2.11], "O36": [3.24, 7.1, 0.63], "O37": [1.38, 1.19, 10.59], "O38": [1.59, 10.65, 8.25], "O39": [4.48, 0.9, 4.04], "O40": [4.61, 9.05, 1.46], "O42": [3.11, 4.48, 0.89], "O48": [3.48, 11.07, 6.19], "O51": [1.14, 6.03, 10.82], "O53": [12.32, 10.85, 5.8], "O54": [8.84, 10.19, 9.81], "O56": [11.33, 11.05, 10.63], "O58": [5.25, 0.04, 1.61], "O62": [10.69, 5.42, 9.37], "O67": [10.81, 9.35, 1.56], "O69": [10.35, 2.16, 10.51], "Si72": [4.21, 3.28, 0.79], "Si73": [5.4, 1.23, 2.71], "Si74": [10.31, 0.84, 2.46], "Si76": [3.09, 10.97, 7.77], "Si85": [11.83, 11.13, 7.29], "Si91": [9.16, 9.77, 1.87], "Si100": [11.52, 1.14, 11.06], "Si101": [11.19, 6.59, 10.36], "Si108": [11.86, 10.17, 4.43], "Ta110": [10.2, 9.59, 10.97]}}], "notes_on_the_results": {"warnings": ["HSE06 often shares a hole between two O in silica, as at five of our six sites of Al there, where spin resonance finds it on one."]}}